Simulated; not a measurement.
{"material": "amorphous SiO₂/largely crystalline HfO₂ with an oxide layer of 50% La and 50% Lu, at 3.6×10¹⁴ cations/cm²", "family": "thinner and thicker dipole layers between amorphous silica and largely crystalline hafnia", "design": {"dopant": "Lu", "codopant": "La", "share": 50, "cations": 4}, "added_cations_1e14_per_cm2": {"La": 1.81, "Lu": 1.81}, "method": "Learned potentials made this structure. NEP89 quenched the two films, and PET-MAD relaxed them, and then, with every mass set to 25 u, melted the middle of the stack at 5000 K, held it at 3200 K for 4.5 ps, cooled it to 1400 K in 9 ps and then to 100 K, and relaxed it. r²SCAN at 500 eV (PAW, Γ point, dipole correction) then relaxed it for up to 12 steps, towards 0.12 eV/Å. Atoms tagged 0 stayed where the potentials put them, and those tagged 2 moved as one body. The undoped stacks' and crystalline oxides' values were calculated beforehand in the DFT code, with the same PAW files. A threshold shift is the vacuum step of a blank, which is the same stack with a layer of HfO₂, less this stack's. The blank's layer has as many cations as this one. What HSE06 adds to the blank is taken from a blank with eight. No cell was tested for whether bonds still join the silica to the hafnia.", "check_against_measurements": "At this dose the method failed its check. With La, Al and Y, mean shifts from the blank were 0.165 V off, where predicting no shift gives 0.166, though the three came out in the measured order. From the stack with no layer, which wasn't the check's zero, they were 0.05 V off. The measured values were interpolated or scaled from other doses, and the other elements and quantities are unchecked at this one. Measured with La alone, in other stacks: −55 mV for each 10¹⁴/cm² (Suarez-Segovia et al., IEEE Electron Device Letters), and −0.35 V from a cap of unknown dose (Sato et al., VLSI Symposium 2008). No measured shift was compared for Lu.", "limits": "There is no silicon channel, gate metal or fixed charge, and the layer was put at the interface by hand. The potentials have no explicit long-range electrostatics. PET-MAD's energies favour large dipoles more than r²SCAN's do, so it probably exaggerates differences between layers. The slab's free faces can set its gap. The melt's height is fixed by an assumed volume for each oxide, which the added thickness mostly repeats.", "note": "This is one small glass. Its step scatters from glass to glass by 0.6 to 1.2 V, depending on the layer, so only the mean of many is a prediction. A state's shares are as the DFT code divides it among the atoms, and another division would give other shares.", "zero_of_the_shifts": "The blank only adds HfO₂ to HfO₂, which should shift nothing, yet its vacuum step lies 0.21 ± 0.05 V from that of the stack with no layer, for an unknown cause. So the zero of these shifts is unsure by about that much, and those from the blank were mostly more negative than the measured ones.", "threshold_shift_of_all_cells_V": {"mean": -0.319, "standard_error": 0.07, "cells": 128, "mean_from_the_stack_with_no_layer": -0.106}, "r2SCAN": {"vacuum_step_hafnia_less_silica_eV": -0.973, "slab_gap_eV": 4.026, "highest_filled_state_shares": {"Si": 0.02, "O": 0.95, "Hf": 0.03, "Lu": 0.01, "La": 0.0}, "lowest_empty_state_shares": {"Si": 0.0, "O": 0.44, "Hf": 0.54, "Lu": 0.01, "La": 0.0}, "threshold_shift_V": -0.558, "largest_force_left_eV_per_angstrom": 0.118, "dopants": {"La": {"effective_coordination_number": 5.78, "oxygen_bond_angstrom": 2.436, "share_of_its_oxygens_on_Si": 0.57, "share_of_its_oxygens_on_Hf": 0.57}, "Lu": {"effective_coordination_number": 4.81, "oxygen_bond_angstrom": 2.191, "share_of_its_oxygens_on_Si": 0.27, "share_of_its_oxygens_on_Hf": 0.73}}, "Si_O_Si_bridges": 42, "oxygens_on_one_Si": 11, "O_O_bonds": 0}, "structure_from_the_learned_potentials": {"cell_angstrom": [10.5, 10.5, 28.0], "elements": "Si O O Si O O O O O O O O O O Si O O O O Si O Si O Si O O O Si O O Si O Si Si O O O O O Si O O Si Si Si Si Si O O O O O O Si Si O O O Si Si Si Si O O O O O O Si Si O O O O Hf O O Hf Hf O O Hf O O O O O Hf Hf O O Hf Hf O O Hf O O O O O Hf O O O Hf Hf Hf O O Hf O O O Hf O O O O O O O O Hf O Hf Hf Hf Hf O O O O O O O O Hf Hf Hf Hf O O O O O O Lu La O O La O Lu", "tags": "1001111100110100100000001010110110011001000101000001100100111100111110012212212222211111122211212111212122211212122211221122112121112212122211111111111111", "positions_angstrom": [[6.264, 5.469, 9.796], [6.033, 1.217, 6.449], [3.886, 8.082, 8.765], [9.994, 5.171, 12.96], [0.806, 1.649, 12.015], [9.343, 7.639, 10.284], [10.485, 0.669, 9.591], [6.706, 4.062, 10.406], [4.447, 2.524, 8.175], [1.002, 2.716, 5.412], [0.041, 6.5, 12.151], [8.236, 2.188, 11.774], [8.086, 0.843, 8.135], [1.473, 7.578, 9.886], [3.244, 1.565, 8.705], [6.092, 9.52, 7.981], [3.706, 8.138, 14.906], [9.304, 9.105, 8.184], [6.905, 5.936, 6.177], [1.547, 9.244, 6.016], [5.449, 5.414, 8.428], [9.769, 4.477, 8.645], [0.288, 3.91, 7.544], [2.596, 6.413, 6.139], [6.348, 0.534, 12.204], [10.462, 9.365, 5.737], [8.269, 10.255, 10.568], [6.982, 0.121, 7.151], [4.473, 6.263, 13.335], [2.21, 5.89, 14.554], [2.14, 1.703, 6.027], [1.634, 0.311, 16.287], [3.1, 6.997, 13.805], [4.805, 9.402, 8.952], [7.857, 9.764, 6.083], [9.013, 3.403, 9.589], [1.452, 9.892, 13.808], [8.753, 5.523, 7.954], [1.642, 5.239, 5.541], [1.206, 0.876, 10.676], [5.622, 3.816, 6.276], [9.032, 7.354, 6.12], [8.516, 5.862, 6.39], [7.965, 0.595, 12.003], [4.952, 2.414, 6.625], [1.044, 2.581, 13.325], [9.152, 8.893, 6.548], [4.192, 6.049, 6.119], [2.104, 0.169, 5.475], [2.278, 7.878, 5.434], [9.487, 4.816, 5.529], [2.497, 1.736, 10.114], [1.701, 9.907, 11.125], [5.515, 5.344, 6.792], [2.284, 7.912, 8.516], [5.246, 9.452, 10.508], [2.138, 6.531, 7.694], [2.01, 1.713, 7.663], [9.081, 10.446, 9.138], [2.338, 9.469, 12.563], [0.163, 6.791, 10.468], [8.199, 3.582, 10.994], [3.814, 0.082, 8.543], [1.738, 9.137, 7.619], [0.133, 5.344, 9.721], [8.775, 10.304, 13.145], [2.475, 7.849, 12.581], [3.809, 10.184, 12.615], [5.288, 9.802, 12.114], [0.465, 4.179, 5.954], [3.65, 2.209, 5.677], [6.538, 6.772, 10.545], [7.257, 10.132, 22.522], [2.009, 3.121, 22.539], [5.663, 7.211, 14.677], [2.009, 10.126, 22.527], [4.453, 6.618, 22.588], [10.341, 8.384, 18.057], [5.882, 3.121, 21.048], [9.697, 3.125, 22.585], [7.257, 3.128, 22.515], [0.636, 10.126, 21.055], [9.698, 6.628, 22.579], [0.57, 4.023, 12.774], [4.891, 5.622, 15.794], [0.975, 3.047, 18.938], [0.81, 6.696, 18.974], [3.15, 4.214, 15.214], [8.285, 5.02, 18.69], [2.009, 6.628, 22.538], [4.453, 3.116, 22.583], [0.639, 3.127, 21.064], [1.357, 4.821, 18.164], [5.72, 3.253, 18.859], [10.022, 4.876, 20.77], [5.156, 1.501, 17.479], [2.045, 8.374, 20.575], [0.615, 10.082, 18.991], [6.218, 10.404, 18.834], [9.593, 5.319, 14.53], [7.294, 8.375, 20.57], [8.615, 6.642, 15.945], [10.02, 8.377, 20.764], [8.616, 7.075, 18.21], [2.048, 4.878, 20.582], [8.552, 8.376, 22.152], [3.301, 1.368, 22.16], [8.181, 1.082, 18.521], [3.301, 5.529, 18.111], [7.295, 4.884, 20.566], [1.416, 1.167, 18.108], [4.452, 10.118, 22.586], [6.894, 7.816, 16.338], [9.698, 10.126, 22.578], [8.548, 1.376, 22.149], [7.292, 1.377, 20.564], [4.62, 8.581, 17.678], [5.993, 6.511, 18.907], [10.021, 1.379, 20.765], [4.765, 1.369, 20.764], [1.882, 8.404, 17.377], [8.687, 3.117, 18.714], [4.771, 4.872, 20.773], [3.301, 8.368, 22.161], [7.191, 1.667, 16.957], [5.213, 4.865, 17.656], [8.549, 4.876, 22.152], [6.762, 8.431, 18.246], [5.883, 10.122, 21.053], [9.938, 5.106, 17.333], [8.586, 9.578, 18.268], [7.565, 6.775, 14.167], [2.045, 1.381, 20.576], [4.769, 8.37, 20.77], [7.334, 4.971, 16.942], [7.258, 6.627, 22.531], [1.685, 3.862, 16.45], [0.639, 6.627, 21.061], [5.888, 6.622, 21.058], [3.304, 4.869, 22.166], [3.341, 9.625, 16.368], [4.819, 0.351, 15.935], [3.373, 0.695, 18.11], [4.416, 3.225, 16.594], [2.54, 2.842, 13.902], [5.923, 8.606, 13.008], [10.497, 2.028, 14.451], [10.404, 10.411, 14.999], [9.21, 3.143, 16.105], [8.66, 4.752, 12.022], [9.847, 8.254, 16.06], [8.068, 7.873, 12.067], [9.904, 1.246, 17.209], [3.146, 7.584, 18.775]]}, "structure_after_r2SCAN": {"cell_angstrom": [10.5, 10.5, 28.0], "elements": "Si O O Si O O O O O O O O O O Si O O O O Si O Si O Si O O O Si O O Si O Si Si O O O O O Si O O Si Si Si Si Si O O O O O O Si Si O O O Si Si Si Si O O O O O O Si Si O O O O Hf O O Hf Hf O O Hf O O O O O Hf Hf O O Hf Hf O O Hf O O O O O Hf O O O Hf Hf Hf O O Hf O O O Hf O O O O O O O O Hf O Hf Hf Hf Hf O O O O O O O O Hf Hf Hf Hf O O O O O O Lu La O O La O Lu", "tags": "1001111100110100100000001010110110011001000101000001100100111100111110012212212222211111122211212111212122211212122211221122112121112212122211111111111111", "positions_angstrom": [[6.212, 5.475, 9.815], [6.033, 1.217, 6.449], [3.886, 8.082, 8.765], [9.999, 5.172, 12.778], [0.672, 1.567, 11.866], [9.291, 7.557, 10.138], [10.497, 0.697, 9.445], [6.652, 4.056, 10.39], [4.447, 2.524, 8.175], [1.002, 2.716, 5.412], [0.033, 6.546, 12.062], [8.207, 2.226, 11.745], [8.086, 0.843, 8.135], [1.425, 7.588, 9.837], [3.244, 1.565, 8.705], [6.092, 9.52, 7.981], [3.672, 8.053, 14.569], [9.304, 9.105, 8.184], [6.905, 5.936, 6.177], [1.547, 9.244, 6.016], [5.449, 5.414, 8.428], [9.769, 4.477, 8.645], [0.288, 3.91, 7.544], [2.596, 6.413, 6.139], [6.314, 0.602, 12.143], [10.462, 9.365, 5.737], [8.302, 10.29, 10.536], [6.982, 0.121, 7.151], [4.516, 6.236, 12.956], [2.206, 5.821, 14.117], [2.14, 1.703, 6.027], [1.609, 0.399, 15.894], [3.129, 6.932, 13.427], [4.805, 9.402, 8.952], [7.857, 9.764, 6.083], [8.972, 3.385, 9.527], [1.376, 9.704, 13.586], [8.753, 5.523, 7.954], [1.642, 5.239, 5.541], [1.196, 0.88, 10.539], [5.622, 3.816, 6.276], [9.032, 7.354, 6.12], [8.516, 5.862, 6.39], [7.929, 0.637, 11.942], [4.952, 2.414, 6.625], [0.977, 2.573, 13.094], [9.152, 8.893, 6.548], [4.192, 6.049, 6.119], [2.104, 0.169, 5.475], [2.278, 7.878, 5.434], [9.487, 4.816, 5.529], [2.492, 1.792, 10.097], [1.741, 9.918, 10.918], [5.515, 5.344, 6.792], [2.284, 7.912, 8.516], [5.278, 9.469, 10.483], [2.138, 6.531, 7.694], [2.01, 1.713, 7.663], [9.091, 10.46, 9.095], [2.332, 9.423, 12.353], [0.14, 6.777, 10.39], [8.158, 3.592, 10.92], [3.814, 0.082, 8.543], [1.738, 9.137, 7.619], [0.164, 5.302, 9.712], [8.714, 10.333, 13.086], [2.547, 7.822, 12.214], [3.768, 10.201, 12.528], [5.27, 9.855, 12.07], [0.465, 4.179, 5.954], [3.65, 2.209, 5.677], [6.478, 6.795, 10.524], [7.146, 10.129, 22.105], [1.898, 3.118, 22.122], [5.646, 7.146, 14.394], [1.898, 10.123, 22.11], [4.342, 6.615, 22.171], [10.263, 8.382, 17.709], [5.77, 3.118, 20.631], [9.586, 3.122, 22.168], [7.146, 3.126, 22.098], [0.525, 10.124, 20.638], [9.587, 6.625, 22.162], [0.535, 4.006, 12.49], [4.827, 5.539, 15.428], [0.89, 3.047, 18.529], [0.729, 6.694, 18.567], [3.104, 4.164, 14.869], [8.23, 4.99, 18.343], [1.898, 6.625, 22.121], [4.342, 3.113, 22.166], [0.528, 3.124, 20.647], [1.286, 4.82, 17.77], [5.653, 3.229, 18.474], [9.911, 4.873, 20.353], [5.066, 1.454, 17.08], [1.934, 8.371, 20.159], [0.528, 10.094, 18.59], [6.12, 10.402, 18.428], [9.605, 5.268, 14.336], [7.182, 8.372, 20.154], [8.584, 6.594, 15.66], [9.909, 8.374, 20.347], [8.546, 7.043, 17.875], [1.937, 4.876, 20.166], [8.44, 8.373, 21.736], [3.19, 1.366, 21.744], [8.088, 1.047, 18.138], [3.222, 5.533, 17.702], [7.184, 4.881, 20.149], [1.354, 1.176, 17.72], [4.341, 10.116, 22.169], [6.864, 7.798, 15.992], [9.587, 10.123, 22.161], [8.437, 1.373, 21.732], [7.181, 1.374, 20.147], [4.547, 8.584, 17.244], [5.854, 6.521, 18.511], [9.91, 1.376, 20.348], [4.654, 1.366, 20.347], [1.804, 8.44, 16.991], [8.622, 3.08, 18.311], [4.66, 4.869, 20.356], [3.19, 8.365, 21.744], [7.112, 1.639, 16.572], [5.134, 4.838, 17.301], [8.438, 4.873, 21.736], [6.661, 8.423, 17.866], [5.772, 10.119, 20.636], [9.856, 5.093, 16.982], [8.49, 9.551, 17.891], [7.537, 6.674, 13.878], [1.934, 1.378, 20.159], [4.658, 8.367, 20.353], [7.257, 4.969, 16.606], [7.147, 6.624, 22.115], [1.612, 3.861, 16.069], [0.528, 6.624, 20.644], [5.776, 6.619, 20.641], [3.193, 4.866, 21.749], [3.242, 9.628, 15.924], [4.738, 0.342, 15.516], [3.304, 0.65, 17.734], [4.338, 3.184, 16.246], [2.504, 2.775, 13.582], [5.936, 8.664, 12.932], [10.43, 2.046, 14.214], [10.32, 10.399, 14.76], [9.06, 3.119, 15.783], [8.645, 4.802, 11.87], [9.777, 8.236, 15.732], [8.068, 7.91, 11.926], [9.813, 1.172, 16.821], [3.09, 7.596, 18.362]]}, "run_times": ["melt and quench of 2 cells with the learned potential PET-MAD, 64 runs (154 atoms): 2,233 to 4,545 s each on 4 vCPUs (AMD EPYC, Intel Xeon).", "r²SCAN relaxation, 128 runs (154 atoms): 103 to 852 s each on 16 vCPUs (AMD EPYC, Intel Xeon).", "HSE06 single point, 4 runs (154 atoms): 422 to 694 s each on 16 vCPUs (AMD EPYC)."]}